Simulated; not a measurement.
{"formula": "Sr2PbMnO6", "space_group": "P2_1/c", "property": "Bader charges", "method": {"name": "r²SCAN+U (U = 1.7 eV on Mn), with Bader's analysis of the density", "program": "our DFT code", "known_error": "In our tests on over 100 crystals, our DFT code's and VASP's mean charges of an element differed by 0.01 e in the median, and by about 0.3 e at most, in perchlorates, where our DFT code's match a calculation with all the electrons."}, "notes": ["A Bader charge is not an oxidation state: in a salt it's usually smaller, and in an alloy it also counts how the atoms share the space.", "Our own script averages the atoms' charges, and gives any maximum of the density on a bond between two like atoms of a non-metal or metalloid to those atoms.", "The values leave out spin–orbit coupling.", "The remaining notes are on the crystal's structure and ground state.", "In our tests on oxides, the gap in r²SCAN with a U missed measured ones by 0.5 eV on average, and was about as often too wide as too narrow.", "r²SCAN+U can choose the wrong magnetic order, or give one to a crystal that really has none."], "structure": {"cell": {"a": 5.677, "b": 5.657, "c": 9.78, "beta": 125.17}, "sites": [["Sr", "4e", 0.257, 0.028, 0.7512], ["Pb", "2a", 0, 0, 0], ["Mn", "2d", 0.5, 0, 0.5], ["O", "4e", 0.1968, 0.0117, 0.2652], ["O", "4e", 0.2704, 0.7051, 0.036], ["O", "4e", 0.3342, 0.2325, 0.0367]], "relaxed_in": "r²SCAN+U (U = 1.7 eV on Mn)", "starting_structure": "a calculated one from the Alexandria database"}, "values": {"mean_charges_e": {"Sr": 1.62, "Pb": 2.13, "Mn": 2.02, "O": -1.23}, "mean_basin_volumes_Å3": {"Sr": 15.7, "Pb": 13.0, "Mn": 6.8, "O": 12.9}}, "ground_state": {"method": "r²SCAN+U", "program": "our DFT code", "energy_above_hull_meV_per_atom": 50, "magnetic_order": "ferromagnetic"}, "run_times": {"this_property": ["Our DFT code, r²SCAN+U single point with Bader charges (20 atoms, 160 k-points, spin-polarised): 61 s on 16 vCPUs (Intel Xeon)."]}}